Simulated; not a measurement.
{"formula": "InPF6", "space_group": "R-3m", "property": "band gap under pressure", "method": {"name": "r²SCAN, from cells of slightly less and more volume with the shape and atoms relaxed, at 0 K", "program": "dft", "known_error": "In our tests of r²SCAN on nine mostly stiff crystals without moments, the gap's dE/d ln V was on average 1.0 eV from the measured one and its dE/dP 7 meV per GPa, though a soft crystal's error per GPa can be many times that."}, "notes": ["The remaining notes are on the crystal's structure and ground state.", "The gap of a halide in r²SCAN is typically 25 to 35% too narrow, by our tests."], "values": {"gap_slope_with_pressure_meV_per_GPa": -148, "gap_slope_with_log_volume_eV": 2.57, "least_direct_gap_slope_with_log_volume_eV": 1.78, "hydrostatic_bulk_modulus_GPa": 17.4}, "structure": {"cell": {"a": 5.368, "c": 14.434}, "sites": [["In", "3a", 0, 0, 0], ["P", "3b", 0, 0, 0.5], ["F", "18h", 0.1422, 0.8578, 0.4353]], "relaxed_in": "r²SCAN", "starting_structure": "a calculated one, made by putting other elements into a structure from the Materials Project or the Crystallography Open Database and relaxing it with the learned potential PET-OMat"}, "ground_state": {"method": "r²SCAN", "program": "dft", "energy_above_hull_meV_per_atom": 34, "band_gap_eV": 4.94, "magnetic_order": "none"}, "notes_on_the_results": {"notes": ["With 2% less and more volume (steps of 0.02 in ln V), and the shape and atoms relaxed, the pressure changes by +0.37 and −0.33 GPa, which is a bulk modulus of 17.4 GPa. Each 1% of volume changes a by 0.35% and c by 0.31%.", "The r²SCAN gap changes by −52 meV when squeezed and by +51 meV when stretched, so dE/d ln V is 2.57 eV and dE/dP is −147.9 meV per GPa.", "The least direct gap changes by −36 meV when squeezed and by +36 meV when stretched, so its dE/d ln V is 1.78 eV and its dE/dP is −102.5 meV per GPa."]}, "run_times": {"this_property": ["r²SCAN relaxation in a fixed cell, 5 runs (8 atoms, 7×7×7 k-mesh): from 10 s (1 step) to 16 s (3 steps) on 4 vCPUs (AMD EPYC), summing to 63 s.", "r²SCAN single point with band energies, 3 runs (8 atoms, 108 k-points): from 7 s (bands at 41 k-points) to 8 s (bands at 40 k-points) on 4 vCPUs (AMD EPYC), summing to 23 s.", "Together these used 5.7 vCPU-minutes."]}}